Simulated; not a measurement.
{"formula": "YbPtAs", "space_group": "P6_3/mmc", "property": "electric field gradients and quadrupole couplings", "method": {"name": "r²SCAN", "program": "dft", "known_error": "In our tests on 74 crystals, none a known magnet or with a U, 83 quadrupole couplings lay typically 10% from the measured ones, but small ones can be far off, and in four salts with nearly degenerate d orbitals Fe's Mössbauer splittings were mostly 1.6 to 3 times too large."}, "notes": ["The gradients are for atoms at rest. Vzz is the tensor's principal value of largest size. A coupling is the size of eQVzz/h, for the isotope's tabulated quadrupole moment Q (Stone, IAEA, INDC(NDS)-0833, 2021). A site's number counts its element's sites in the structure's order.", "Spin–orbit coupling is left out, which can move the gradients at and beside Yb and Pt. In our tests it moved some heavy elements' by next to nothing, and Bi's in Bi₂Se₃ by over half.", "The gradients are those of the magnetic state, whose order, uneven filling of the orbitals or slight distortion can give a site a gradient or an asymmetry that the structure's symmetry forbids. Where it makes a site's atoms differ, the largest is given. An NQR line leaves out the hyperfine field of that order, which would split it.", "The remaining notes are on the crystal's structure and ground state.", "r²SCAN binds trivalent Yb too weakly, by about 0.6 eV for each Yb atom beyond its usual error, and divalent YbCl₂ by 0.4, in our tests against measurement. It also puts Yb's filled 4f levels too high, which narrows the gap of a compound of divalent Yb or closes it."], "caution": "Some of these results are doubtful; see the notes after them.", "structure": {"cell": {"a": 4.236, "c": 15.804}, "sites": [["Yb", "2a", 0, 0, 0], ["Yb", "2b", 0, 0, 0.25], ["Pt", "4f", "1/3", "2/3", 0.127], ["As", "4f", "1/3", "2/3", 0.623]], "relaxed_in": "r²SCAN", "starting_structure": "a calculated one from the Materials Project"}, "values": {"sites": {"Yb1": {"Vzz_1e21_V_per_m2": null}, "Yb2": {"Vzz_1e21_V_per_m2": null}, "Pt": {"Vzz_1e21_V_per_m2": null}, "As": {"Vzz_1e21_V_per_m2": -9.23, "asymmetry": 0.01, "Vzz_axis": "along c", "isotope": "75As", "quadrupole_coupling_size_MHz": 69.4, "highest_NQR_line_MHz": 34.7}}}, "ground_state": {"method": "r²SCAN", "program": "dft", "energy_above_hull_meV_per_atom": 0, "magnetic_order": "antiferromagnetic"}, "notes_on_the_results": {"notes": ["In 10²¹ V/m², Vzz comes out as +4.25 (asymmetry 0.27) at Yb1 and −1.51 (asymmetry 0.00) at Yb2. That isn't given as a value, since the f shell may be partly filled, and this calculation can't be relied on for which of its orbitals are filled.", "In 10²¹ V/m², Vzz comes out as +27.3 (asymmetry 0.00) at Pt. That isn't given as a value, since it's what is left of large parts that cancel, on which our codes have disagreed.", "Among the atoms of As, Vzz lies along 2 different directions.", "By Löwdin's projections, As's p orbital along the axis of Vzz holds 1.37 electrons, and the two across it 1.19 each on average. These counts move charge from anions to cations, so they compare only between sites with like neighbours, and to about 0.03 electron. In our tests an imbalance of under 0.2 electron followed the gradient poorly.", "The remaining notes are on the crystal's structure and ground state.", "DFT often gives a metal weak moments that the real one lacks, so this one's may not be real.", "Spin–orbit coupling takes the ground state's density of states at the Fermi level from 1.39 to 2.31 per eV per atom. So large a change may come from a sharp peak, and is then unreliable.", "Spin–orbit coupling takes the ground state's largest spin moment from 0.36 to 0.22 μB."]}, "run_times": {"this_property": ["r²SCAN single point with electric field gradients, 2 runs (24 atoms, spin-polarised): 7.1 min (180 k-points) and 17 min (396 k-points) on 32 vCPUs.", "r²SCAN single point with electric field gradients, with its SCF unconverged (24 atoms, 180 k-points, spin-polarised): 3.9 min on 16 vCPUs (AMD EPYC).", "r²SCAN single point, with its SCF unconverged (24 atoms, 288 k-points, spin-polarised): 5.6 min on 16 vCPUs (AMD EPYC).", "r²SCAN single point (24 atoms, 288 k-points, spin-polarised): 20 min on 32 vCPUs (Intel Xeon).", "Together these used 26 vCPU-hours."]}}